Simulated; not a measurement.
{"material": "amorphous Ta₅₀Nb₃₅La₁₅ oxide", "nominal_atomic_percent": {"La": 4.48, "Nb": 10.45, "O": 70.15, "Ta": 14.93}, "how_its_cells_were_made": "The learned potential PET-MAD-S 1.6 cooled 6 melts of about 100 atoms (starting temperature 3900 to 4500 K) at 86 to 99 K/ps, with its pressure corrected to DFT's, to 45% of their starting temperature, and then to 300 K in a few ps. VASP, in r²SCAN+rVV10 without spin, then relaxed each glass's atoms and volume at 0 K. Springs kept the hot anions from pairing. So fast a quench leaves more disorder than a real glass has, and the composition may really crystallise or unmix.", "cell": "Number 2 of 6. One cell's values scatter about the glass's.", "atoms_in_the_cell": {"La": 4, "Nb": 11, "O": 71, "Ta": 15}, "structure": {"method": "A learned potential's quench, last relaxed in r²SCAN+rVV10 by our DFT code.", "cubic_cell_side_angstrom": 11.251, "positions_angstrom": {"La": [[5.43, 6.25, 1.5], [1.85, 1.58, 6.18], [3.72, 1.8, 10.16], [10.85, 10.96, 9.03]], "Nb": [[3.29, 5.76, 9.7], [3.13, 1.66, 2.36], [0.49, 0.1, 3.14], [7.24, 8.42, 4.14], [5.39, 4.16, 4.91], [1.5, 4.78, 1.02], [2.74, 6.02, 4.23], [9.11, 5.37, 9.39], [4.99, 8.62, 9.93], [5.27, 1.99, 7.06], [9.16, 4.51, 1.7]], "O": [[3.25, 5.83, 0.33], [5.89, 2.48, 8.95], [9.87, 5.22, 3.36], [4.16, 4.08, 9.45], [6.77, 8.13, 10.76], [1.2, 5.59, 5.31], [8.6, 9.77, 3.68], [1.28, 10.65, 7.37], [7.64, 5.52, 8.13], [0.74, 6.6, 1.07], [1.83, 9.16, 0.42], [4.61, 1.34, 3.5], [3.99, 7.13, 3.23], [4.99, 4.36, 3.17], [9.76, 3.24, 9.39], [3.96, 2.71, 5.77], [9.25, 11.13, 7.14], [4.07, 0.61, 0.96], [9.56, 5.16, 11.24], [1.57, 10.63, 4.63], [1.86, 0.2, 1.75], [7.26, 0.43, 9.0], [9.4, 1.05, 10.56], [1.66, 1.77, 3.62], [7.1, 1.73, 0.06], [8.62, 9.54, 9.06], [5.64, 7.84, 5.11], [8.5, 7.17, 4.62], [8.16, 0.77, 5.05], [0.04, 3.85, 1.38], [4.53, 8.44, 0.65], [2.91, 3.03, 1.12], [8.2, 10.29, 0.63], [6.29, 2.41, 5.18], [5.33, 6.18, 9.64], [0.23, 9.46, 2.58], [3.5, 9.61, 6.01], [10.22, 0.54, 2.13], [7.15, 0.74, 2.56], [10.95, 5.32, 8.74], [10.05, 5.89, 6.46], [1.26, 1.71, 9.54], [2.32, 7.9, 4.75], [10.65, 9.31, 10.74], [7.47, 5.15, 1.79], [8.86, 2.72, 1.78], [5.92, 9.15, 8.33], [9.15, 7.14, 9.73], [1.56, 4.33, 10.27], [3.66, 9.76, 2.81], [7.85, 9.36, 6.11], [3.44, 7.74, 9.45], [7.48, 4.04, 10.07], [8.09, 2.42, 7.59], [7.11, 4.96, 4.99], [4.16, 10.29, 10.27], [2.22, 4.93, 2.82], [0.94, 7.78, 7.16], [3.72, 1.3, 7.84], [10.63, 0.62, 4.91], [10.86, 1.84, 7.45], [2.31, 5.84, 8.13], [10.87, 9.17, 5.46], [9.46, 3.45, 5.35], [9.48, 7.85, 1.13], [3.96, 5.4, 5.46], [1.16, 3.76, 7.32], [6.67, 7.94, 2.52], [6.09, 0.31, 6.61], [5.64, 4.07, 7.07], [5.8, 10.13, 4.24]], "Ta": [[3.42, 9.96, 0.94], [4.17, 8.81, 4.41], [0.39, 3.28, 8.97], [0.08, 8.39, 1.04], [9.3, 1.87, 6.3], [9.0, 5.35, 5.01], [7.35, 10.25, 7.78], [1.53, 9.31, 6.08], [7.98, 2.08, 9.67], [6.09, 4.57, 8.82], [6.36, 0.69, 4.2], [8.57, 8.7, 10.88], [9.42, 10.3, 5.28], [8.5, 0.85, 1.15], [0.68, 5.92, 7.08]]}}, "density": {"method": "The volume that VASP's r²SCAN+rVV10 gave after the learned potential's quench.", "known_error": "It was 4% from the measured density (root mean square) in 45 oxide glasses and dense films.", "g_per_cm3": 6.33}, "thermal_conductivity": {"method": "Calculated by the harmonic theory of Allen and Feldman, in r²SCAN+rVV10 without spin, by our plane-wave PAW DFT code. That relaxed the cell's atoms again at its volume, to 0.003 eV/Å, and found its force constants by perturbation theory, at 500 eV and Γ. They were interpolated to 4×4×4 wavevectors, with the long-ranged forces of the Born charges. A mode's diffusivity sums its couplings to the others by the heat flux, and we gave that sum's delta function a Gaussian's standard deviation of 1.1 meV, which is four spacings of the lower half of the modes. The modes have Bose–Einstein statistics, and the structure is frozen at every temperature. Anharmonicity, the long free paths of sound waves, any electrons' heat and a film's interfaces are left out.", "known_error": "It usually reads low, and it failed its check on films. For about 55 bulk oxide glasses at room temperature, it gave a median 0.8 of the measured value, and 0.65 to 1.1 for eight in ten. About a quarter of those were measured as diffusivities, which we multiplied by our own heat capacities. For 19 oxide and nitride films the median was 0.8 too, but that range was 0.5 to 1.6, and it predicted the changes between one laboratory's films no better than assuming none. In–Zn and In–Ga–Zn oxides read 0.45 to 0.75, and no oxide of Hf or Zr could be checked. Other temperatures are nearly unchecked, and the cold values can be much lower still, as Si₃N₄'s was at 100 K.", "at_300_k_w_per_m_k": 0.703, "along_x_y_and_z_at_300_k_w_per_m_k": [0.748, 0.714, 0.648], "by_temperature_w_per_m_k": {"100 K": 0.365, "150 K": 0.497, "200 K": 0.59, "250 K": 0.656, "300 K": 0.703, "400 K": 0.765, "500 K": 0.8, "600 K": 0.821}}, "dielectric_response": {"method": "Perturbation theory in r²SCAN+rVV10 by our DFT code, on a shifted 2×2×2 mesh, with the ions' part from the harmonic modes at Γ. One soft mode can dominate that part in a cell.", "known_error": "These weren't themselves checked against measurements. In 356 oxide cells both constants were a median 2% above those of a method in VASP, whose static constant erred by about 25% against measured oxides. That one was 1.6 to 1.8 times too high for five of nine films with much La or Zr, and only 0.4 to 0.6 of the four highest measured constants, those of Nb₂O₅, SrTa₂O₆, LaLuO₃ and a bismuth borate.", "electronic_dielectric_constant": 4.44, "static_dielectric_constant": 23.6, "mean_born_charges_e": {"La": 4.54, "Nb": 5.98, "O": -2.53, "Ta": 6.37}}, "run_times": ["r²SCAN+rVV10 relaxation, perturbation theory with a field and Allen–Feldman sums in our DFT code (101 atoms): 570 s on 16 vCPUs (AMD EPYC)."]}